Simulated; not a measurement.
{"formula": "Bi2TiO5", "space_group": "Cmcm", "property": "relaxed structure and formation energy", "method": {"name": "r²SCAN", "program": "dft", "known_error": "On oxides and halides in our tests, it missed measured formation enthalpies by 0.07 eV per atom and volumes by 1% on average. Its competing phases and elements may have used any of our builds. Put on one zero, their energies agreed within 0.13 meV per atom in nine of ten, but about one magnetic run in fifty ended in another state."}, "notes": ["A learned potential took the relaxation's first steps, and DFT finished it. No distortion of lower symmetry was looked for, except any that an order of spins or orbitals brings, so the crystal may be unstable against one.", "The values with spin–orbit coupling rest on a further run, with no atom moved. All the others leave it out. In our tests on four compounds of Pb, formation energies lay 0.12 eV per atom below measured enthalpies on average without the coupling, and 0.03 below with it.", "The hull is built from a list of measured and predicted phases of these elements, in the same method. Most of those were relaxed by a learned potential and then loosely by DFT, which in a few left the potential's cell as it was.", "In our tests the cohesive energies of 22 transition metals missed by 0.4 eV per atom on average, and a compound carries its elements' errors in proportion.", "Without spin–orbit coupling, which lowers free atoms of Tl, Pb, Bi and Po, the cohesive energy is too high.", "A label such as O1 counts that element's sites, in the structure's order.", "The formation energy is relative to rhombohedral Bi, ω-Ti (lower in r²SCAN than its usual form) and O₂ molecules.", "The relaxed crystal is itself among the listed phases, one from the Materials Project.", "With spin–orbit coupling a gap in r²SCAN is usually too narrow, so it needn't be nearer the real one than the gap without."], "values": {"formation_energy_eV_per_atom": -1.968, "energy_above_hull_meV_per_atom": 114, "cohesive_energy_eV_per_atom": 4.9, "band_gap_eV": 2.09, "gap_is_direct": false, "least_direct_gap_eV": 2.22, "density_g_per_cm3": 7.15, "volume_Å3_per_atom": 15.84, "magnetic_order": "none", "formation_energy_with_spin_orbit_eV_per_atom": -1.854, "band_gap_with_spin_orbit_eV": 1.96, "least_direct_gap_with_spin_orbit_eV": 2.1, "dimensions_of_bonding": 3, "is_polar": false, "nearest_neighbours_Å": {"Ti–O": 1.82, "Bi–O": 2.19}, "neighbours": {"Bi": "6 O (4 at 2.19 to 2.29 and 2 at 2.62 to 2.66 Å)", "Ti": "6 O (2 at 1.82, 2 at 2.05 and 2 at 2.23 Å, the nearest two 97° apart) [TiO₆ octahedron, uneven bonds, angles 80 to 101°]", "O1": "2 Ti at 2.05 Å (150° apart) and 2 Bi at 2.62 Å", "O2": "1 Ti at 1.82 Å and 2 Bi at 2.19 and 2.66 Å", "O3": "3 Bi (2 at 2.23 and 1 at 2.29 Å) and 1 Ti at 2.23 Å"}, "shortest_distances_of_other_pairs_Å": {"Bi–Ti": 3.32, "Bi–Bi": 3.59, "Ti–Ti": 3.96}, "lowest_mixture_of_other_formulas": [{"formula": "Bi4Ti3O12", "space_group": "Aea2", "share_of_atoms": 0.742, "formation_energy_eV_per_atom": -2.29, "structure_is_from": "the Materials Project"}, {"formula": "Bi12TiO20", "space_group": "I23", "share_of_atoms": 0.258, "formation_energy_eV_per_atom": -1.485, "structure_is_from": "the Materials Project"}], "energy_above_that_mixture_meV_per_atom": 114}, "structure": {"cell": {"a": 3.958, "b": 12.531, "c": 10.222}, "sites": [["Bi", "8f", 0, 0.1437, 0.0745], ["Ti", "4c", 0, 0.8385, 0.25], ["O", "4c", 0, 0.2961, 0.25], ["O", "8f", 0, 0.0654, 0.6165], ["O", "8f", 0, 0.2749, 0.5816]], "relaxed_in": "r²SCAN", "before_relaxation": {"source": "a calculated one from the Materials Project", "space_group": "Cmcm", "cell": {"a": 4.068, "b": 12.331, "c": 10.422}, "sites": [["Bi", "8f", 0, 0.143, 0.0736], ["Ti", "4c", 0, 0.8359, 0.25], ["O", "4c", 0, 0.2908, 0.25], ["O", "8f", 0, 0.0627, 0.6203], ["O", "8f", 0, 0.2771, 0.584]]}}, "notes_on_the_results": {"notes": ["Through its 6 O, Bi shares edges with 3 Bi and 3 Ti, and corners with 3 Bi (Bi–O–Bi 86 to 125°) and 1 Ti. Through its 6 O, Ti shares edges with 6 Bi, and corners with 2 Bi and 2 Ti (Ti–O–Ti 150°).", "The strongest bonds, judged by their lengths, form a three-dimensional network, which would be layers without the Bi–O bonds of 2.66 Å or more.", "Another structure of this formula, one from the Materials Project in space group Cmc2_1, lies 101 meV per atom below the crystal. That structure has a formation energy of −2.069 eV per atom and 15.5 Å³ per atom, and is listed with 16 atoms in its primitive cell. On its own mesh of k-points, that structure's gap is 3.1 eV in r²SCAN.", "No moments survive from a start with parallel spins.", "The band gap is indirect, from a point near k = (0.38, 1, 0) to Γ. The least direct gap lies at Γ. Here k is in the reciprocal axes of the conventional cell.", "Without spin–orbit coupling, a wide gap in r²SCAN of an oxide of Bi is typically within about 10% of the measured edge of absorption."]}, "run_times": {"relaxation_and_ground_state": ["The learned potential PET-MAD, first guess at the structure, which DFT may not use (16 atoms): 11 s on 4 vCPUs (Intel Xeon).", "r²SCAN single point, 2 runs (16 atoms): 14 s (24 k-points) and 17 s (48 k-points, spin-polarised) on 4 vCPUs (AMD EPYC).", "r²SCAN relaxation (16 atoms, 48 k-points, 8 steps): 25 s on 4 vCPUs (AMD EPYC).", "r²SCAN relaxation (16 atoms, 180 k-points, 2 steps): 11 s on 16 vCPUs (AMD EPYC).", "r²SCAN single point with band energies (16 atoms, 48 k-points, bands at 51 k-points): 9 s on 16 vCPUs (AMD EPYC).", "r²SCAN single point with band energies, 2 runs (16 atoms, 48 k-points): 11 s (bands at 11 k-points) and 22 s (bands at 21 k-points) on 4 vCPUs (AMD EPYC).", "r²SCAN+SOC single point with band energies, 2 runs (16 atoms, 24 k-points): 13 s (with a search for the band edges over many further k-points) and 14 s (bands at 11 k-points) on 16 vCPUs (AMD EPYC).", "Together these used 19 vCPU-minutes."]}}